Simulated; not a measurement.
{"formula": "Pd4InSn", "space_group": "C2/m", "property": "optical response and colour of a metal", "method": {"name": "r²SCAN", "program": "dft", "known_error": "In our tests on 21 metals, its reflectance near 633 nm missed the measured one by 4 percentage points in the median, but by 19 to 28 in copper, TiN and AuAl₂, and in an earlier test by 38 in VN."}, "notes": ["The spectrum is that of independent particles, without local fields or spin–orbit coupling. The free electrons' damping isn't calculated, but taken as 0.1 eV. The transitions between bands are smeared by 0.1 eV, and their lifetimes, which would smooth peaks and dips, are left out.", "A reflectance is a flat surface's at normal incidence, and the colour is that of its mirror reflection in daylight. They and ε are means over polarisations. The film is free-standing and has that mean ε, and the sunlight is AM1.5G. The sphere is far smaller than the wavelength, and a value for a range is a mean over photon energy.", "The lowest plasmon is taken as the first energy at which ε₁ rises through zero with an ε₂ under 2, or under 5 if that zero is sharp."], "values": {"unscreened_plasma_energy_of_free_electrons_eV": 7.17, "least_unscreened_plasma_energy_over_polarisations_eV": 6.99, "polarisation_of_plasmon_and_onset": "none, as they are those of the mean ε", "lowest_plasmon_eV": null, "interband_onset_eV": null, "reflectance_percent": {"450 nm": 43, "550 nm": 54, "633 nm": 61, "650 nm": 63}, "permittivity_at_633_nm": {"ε1": -6.9, "ε2": 9.2}, "interband_ε2": {"0.5 eV": 35, "0.75 eV": 17, "1 eV": 8.8, "1.25 eV": 6.5, "1.5 eV": 7.3, "2 eV": 8.5, "3 eV": 6.5, "5 eV": 6.5}, "plasmonic_quality_−ε1/ε2_at_633_nm": 0.76, "colour_CIELAB": {"L*": 79, "a*": 1, "b*": 12, "C*": 12}, "sunlight_absorbed_by_an_opaque_piece_percent": 30, "daylight_through_a_10_nm_film_percent": 43, "width_of_hyperbolic_range_eV": 0.0, "absorption_of_a_small_sphere_in_water_um2_per_um3": {"400 to 700 nm": 31, "700 to 1350 nm": 4.8}, "mean_interband_ε2_from_800_to_2500_nm": 13}, "structure": {"cell": {"a": 4.748, "b": 8.863, "c": 4.752, "beta": 94.5}, "sites": [["Pd", "4g", 0, 0.3388, 0], ["Pd", "4h", 0, 0.1613, 0.5], ["In", "2a", 0, 0, 0], ["Sn", "2d", 0, 0.5, 0.5]], "relaxed_in": "r²SCAN", "starting_structure": "a calculated one from the Alexandria database"}, "ground_state": {"method": "r²SCAN", "program": "dft", "energy_above_hull_meV_per_atom": 77, "magnetic_order": "none"}, "notes_on_the_results": {"notes": ["The free electrons' plasma energy is 7.17 eV (7.3 at 24° from c, 7.2 at 28° from a and 7.0 along b). The mean ε₁ first rises through zero at 3.16 eV, but with an ε₂ of 6.8 that is too damped to count as a plasmon. The mean ε has no plasmon up to 24 eV.", "Up to 8 eV, the mean ε₂ of the transitions between bands has a local peak of 8.5 at 2.0 eV. It is already over 1 at 0.3 eV, the lowest energy that is looked at, so no onset is given.", "At 633 nm, depending on the polarisation, the reflectance runs from 59 to 65%, a contrast of 6 points.", "The absorption of a small sphere of it in water has no strong, clear peak between 0.5 and 5 eV. The sphere's plasmon needs ε₁ near −3.5 and a small ε₂.", "From 5.92 eV to 7.71 eV, ε₁ is negative for one polarisation and positive for another, and that is the widest of several such stretches. But to count as hyperbolic it has to be larger in size than ε₂ in both, and no such range is 0.05 eV wide. Within that stretch it comes nearest at 6.50 eV, where ε is −0.66 + 5.4i at 29° from a and 0.65 + 5.3i along b."]}, "run_times": {"this_property": ["r²SCAN single point with independent-particle optics (6 atoms, 640 k-points, 320-point k-mesh for the optics, 103 bands, k·p interpolation between the k-points): 3.5 min on 4 vCPUs (Intel Xeon)."]}}